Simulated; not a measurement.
{"formula": "NaNO2", "space_group": "Imm2", "property": "the optical frequencies, with the atoms that move in each", "method": {"name": "lattice dynamics at Γ, starting from the crystal as relaxed in HSEsol", "program": "our DFT code", "run_in": "HSEsol", "as_run": ["Our DFT code calculated the vibrations at Γ by perturbation theory in HSEsol, for the relaxed crystal."], "in_general": "The harmonic frequencies at the zone centre of the primitive cell are calculated in the ground state's own method and magnetic order, for a metal or an insulator. They leave out the longitudinal shift, anharmonicity and the rest of the zone, so they can't show that a crystal is stable. Against 15 or more crystals' measurements, r²SCAN's and HSE06's highest frequency was typically 2 or 3% off, more if soft. Our DFT code gives the force constants, or VASP the forces on displaced atoms, from which our own scripts take them. The scripts impose the crystal's symmetry and the acoustic sum rule, and find the modes."}, "notes": ["Our DFT code calculated the vibrations at Γ by perturbation theory in HSEsol, for the relaxed crystal."], "structure": {"cell": {"a": 3.517, "b": 5.355, "c": 5.502}, "sites": [["Na", "2a", 0, 0, 0], ["N", "2a", 0, 0, 0.4643], ["O", "4d", 0, 0.1947, 0.5858]], "relaxed_in": "HSEsol", "starting_structure": "a measured one from the Crystallography Open Database"}, "values": {"lowest_optical_vibration_at_Γ_in_cm⁻¹": 128, "highest_vibration_at_Γ_without_the_longitudinal_shift_in_cm⁻¹": 1445}, "notes_on_the_results": {"notes": ["Optical vibrations at Γ in cm⁻¹, each with the element that has the largest share of its kinetic energy: 128 (100% O), 155 (64% Na), 168 (61% O), 197 (56% O), 208 (67% Na), 260 (56% N), 869 (81% O), 1360 (64% N), 1445 (51% N). In a polar crystal these are the transverse frequencies.", "Each element's frequency in cm⁻¹, if one of its atoms moved in every primitive cell, all in step, with the other atoms held, as a root mean square over sites and directions: Na 154, N 902 and O 632. That leaves out the forces between an atom and its own copies, the nearest 3.5 Å away, so an atom that moved alone could be far faster. The root mean square of all the frequencies at Γ, with the three acoustic ones as zero, is 640 cm⁻¹."]}, "run_times": {"this_calculation": ["Our DFT code, HSEsol DFPT Γ-point phonons with their ground state (4 atoms, 256 k-points): 4.3 min on 16 vCPUs (Intel Xeon)."]}}